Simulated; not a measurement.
{"formula": "Nd6TcO12", "space_group": "R-3", "property": "band gap", "method": {"name": "HSE06, without phonons or spin–orbit coupling", "program": "our DFT code", "known_error": "In our one test on a magnet of a 4d or 5d metal HSE06's gap was about 2 eV wider than the measured one, and in 44 magnetic insulators of 3d metals it missed by 0.7 eV on average."}, "notes": ["Real 4f levels can lie within the gap, and absorb light below it.", "An atomic sphere holds only a third to three quarters of a 4d or 5d ion's spin.", "Coordinates of k are in the reciprocal axes of the conventional cell.", "The remaining notes are on the crystal's structure and ground state.", "Nd is calculated as trivalent, with its 4f electrons held in the core, so their moment and levels are left out. Its PAW file is pslibrary's, regenerated with an added f projector that was set by agreement with VASP.", "r²SCAN can choose the wrong magnetic order, or give one to a crystal that really has none."], "caution": "Some of these results are doubtful; see the notes after them.", "values": {"band_gap_eV": 1.63, "gap_type": "direct", "valence_top_at": "zone-boundary point k = (0.5, 0, 0.5)", "conduction_bottom_at": "zone-boundary point k = (0.5, 0, 0.5)", "least_direct_gap_eV": 1.63, "sizes_of_the_largest_moments_within_atomic_spheres_μB": {"Tc": 0.58}}, "structure": {"cell": {"a": 10.127, "c": 9.722}, "sites": [["Nd", "18f", 0.0471, 0.2574, 0.6457], ["Tc", "3a", 0, 0, 0], ["O", "18f", 0.0375, 0.2263, 0.4035], ["O", "18f", 0.0408, 0.1789, 0.8932]], "relaxed_in": "r²SCAN", "starting_structure": "a calculated one from the Alexandria database"}, "ground_state": {"method": "r²SCAN", "program": "our DFT code", "energy_above_hull_meV_per_atom": 0, "band_gap_eV": 0.36, "magnetic_order_without_4f_moments": "ferromagnetic", "kind_of_order_is_decided_in_this_method": false}, "notes_on_the_results": {"notes": ["Both edges belong to the majority spin.", "HSE06 can hold up moments and open a false gap in a compound of a 4d or 5d metal that is really a metal, as many ruthenates and molybdates are.", "The remaining notes are on the crystal's structure and ground state.", "The magnetic order is undecided, since the lowest states are too close to rank with confidence."]}, "run_times": {"this_property": ["Our DFT code, HSE06 single point with band energies (19 atoms, 3×3×3 k-mesh, bands at 5 k-points, spin-polarised): 10 min on 16 vCPUs (Intel Xeon)."]}}